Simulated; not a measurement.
{"formula": "Nb4Mo3Mn", "space_group": "P4/mmm", "property": "magnetic ordering temperature, exchange couplings and magnons", "method": {"name": "r²SCAN linear response, with a classical Monte Carlo", "program": "The DFT code and UppASD 6.0.2"}, "notes": ["The spins are turned slightly, with all the electrons free to relax, and the energy is mapped on E = −Σ J e·e over pairs of unit vectors, so a positive J favours parallel spins.", "The Curie–Weiss temperature is much rougher than an ordering temperature, and can have the wrong sign where couplings compete.", "A coupling's neighbours are the number of such pairs that an atom of its first site has, on average.", "An element's sites are numbered as they come in the structure.", "The remaining notes are on the crystal's structure and ground state.", "r²SCAN can give a metal moments that are too large, or that the real one lacks, and can choose the wrong order."], "caution": "Some of these results are doubtful; see the notes after them.", "values": {"neel_temperature_K": 866, "mean_field_temperature_K": 1260, "curie_weiss_temperature_K": 1150, "model_keeps_the_order": true, "magnon_bandwidth_meV": 366, "mean_spins_by_hirshfeld_partitioning_μB": {"Mn": 2.55}, "chief_couplings": [{"pair": "Mn–Mn", "distance_Å": 3.21, "neighbours": 4, "spins": "parallel", "J_meV": 57.2}, {"pair": "Mn–Mn", "distance_Å": 4.54, "neighbours": 4, "spins": "parallel", "J_meV": 9.6}, {"pair": "Mn–Mn", "distance_Å": 6.42, "neighbours": 4, "spins": "parallel", "J_meV": 12.6}, {"pair": "Mn–Mn", "distance_Å": 7.18, "neighbours": 8, "spins": "parallel", "J_meV": -1.2}, {"pair": "Mn–Mn", "distance_Å": 14.62, "neighbours": 16, "spins": "opposed", "J_meV": -0.31}]}, "structure": {"cell": {"a": 3.21, "c": 12.733}, "sites": [["Nb", "2g", 0, 0, 0.1265], ["Nb", "2g", 0, 0, 0.3767], ["Mo", "1c", 0.5, 0.5, 0], ["Mo", "2h", 0.5, 0.5, 0.254], ["Mn", "1d", 0.5, 0.5, 0.5]], "relaxed_in": "r²SCAN", "starting_structure": "a calculated one from the Alexandria database"}, "ground_state": {"method": "r²SCAN", "program": "dft", "energy_above_hull_meV_per_atom": 37, "magnetic_order": "antiferromagnetic"}, "notes_on_the_results": {"notes": ["With all its spins parallel, the crystal lies 31 meV per spin above this order in r²SCAN, which is far more than in the model. So its spins don't follow the model, and none of these values can be relied on.", "In this calculation it is a metal. The moment on Nb2 (0.63 μB) counts as induced, and not as a spin. Induced moments are by Hirshfeld's partitioning. The spins of Mn are given the atoms' own moments, by Hirshfeld's partitioning, since the DFT code's figure for the moment that turns with each is much smaller, or of the other sign. The magnons depend on that choice, and are rough.", "All of one atom's couplings add up to: Mn +324 meV. In such a sum each counts as positive where it favours this order. The model fades them out between 12 and 24 Å, and each sum is of the faded ones, though the chief couplings are given whole. In the model, parallel spins lie 14 meV per spin above this order, with the structure held.", "In the model this order is stable against every small turn, so no spiral, canting or other order lies lower.", "The magnons are from linear spin-wave theory without anisotropy, and long waves travel at 23 km/s. But the long waves depend too much on distant couplings for that to be given as a value. The higher magnons would be broadened by the electrons' spin flips.", "The response is on a k-mesh of 324 points, with a smearing of 0.1 eV.", "A metal's distant couplings converge slowly. In our test on 142 metals of up to 16 atoms, by the force theorem, a k-mesh 1.5 times as fine, with the couplings faded out by 36 Å, changed the mean-field temperature by a median 1%. It changed those stiffnesses and magnon speeds that we would give as values by a median 3%, and one in ten by over 14%, and it reversed the order's stability against small turns in 9 of the metals."]}, "run_times": {"this_property": ["r²SCAN single point (16 atoms, 72 k-points, spin-polarised, light settings): 29 s on 4 vCPUs (Intel Xeon).", "r²SCAN single point with exchange couplings (16 atoms, 324 k-points, spin-polarised): 9.2 min on 16 vCPUs (Intel Xeon).", "UppASD, classical Heisenberg Monte Carlo temperature scan with the model's ground state and spin waves (2 spins and 434 couplings per cell, supercells of some thousands of spins): 6.1 min on 2 vCPUs (AMD EPYC).", "Together these used 2.7 vCPU-hours."]}}